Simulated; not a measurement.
{"formula": "GaAlP2", "space_group": "P-4m2", "property": "Pockels effect", "method": {"name": "r²SCAN perturbation theory for χ⁽²⁾, the Raman tensors, the Born charges and the vibrations at Γ, in a clamped cell at 0 K and at low optical frequency", "program": "The DFT code, with our own scripts for combining those by Veithen, Gonze and Ghosez's formula", "known_error": "In our tests on ten bulk crystals with gaps over 1.5 eV in r²SCAN, a main entry was typically 16% from the measured one and 0.6 to 1.3 times it, but three or four times off against films of AlN and GaN, and other entries were rougher."}, "notes": ["r is in Voigt's notation, with x, y and z along a, b and c. Symmetry gives the entries that aren't listed, and all change sign in the inverted crystal.", "Each largest value is over all polarisations of the light and directions of the field. The field's sense, which isn't given, is the one that makes r positive, and its parts' signs follow that.", "A field E changes the refractive index n by −n³rE/2.", "The remaining notes are on the crystal's structure and ground state.", "The gap in r²SCAN is typically 20 to 30% too narrow, by our tests."], "values": {"largest_r_pm_per_V": 1.3, "largest_n3r_pm_per_V": 31.4, "largest_n3r_over_the_permittivity_along_the_field_pm_per_V": 3.0, "of_the_largest_r": {"light_polarised": "at θ = 57° from z and φ = 0° from x", "field": "at θ = 51° from z and φ = 0° from x", "electrons_part_pm_per_V": 1.88, "ions_part_pm_per_V": -0.58, "clamped_permittivity_along_the_field": 10.5, "vibrations_that_give_most": [{"frequency_cm-1": 348, "part_pm_per_V": -0.28, "kinetic_energy": "77% on P and 23% on Ga"}, {"frequency_cm-1": 435, "part_pm_per_V": -0.13, "kinetic_energy": "65% on Al and 34% on P"}, {"frequency_cm-1": 438, "part_pm_per_V": -0.12, "kinetic_energy": "51% on Al and 49% on P"}]}, "r_pm_per_V": {"r13": 1.17, "r51": 1.1}, "electrons_parts_pm_per_V": {"r13": 1.63, "r51": 1.63}, "ions_parts_pm_per_V": {"r13": -0.45, "r51": -0.53}, "refractive_indices_for_light_polarised": {"across c": 2.887, "along c": 2.884}}, "structure": {"cell": {"a": 3.867, "c": 5.464}, "sites": [["Ga", "1a", 0, 0, 0], ["Al", "1c", 0.5, 0.5, 0.5], ["P", "2g", 0, 0.5, 0.2501]], "relaxed_in": "r²SCAN", "starting_structure": "a calculated one from the Materials Project"}, "ground_state": {"method": "r²SCAN", "program": "dft", "energy_above_hull_meV_per_atom": 4, "magnetic_order": "none"}, "notes_on_the_results": {"notes": ["The electrons' response keeps r²SCAN's own gap, which is about 1.9 eV on its k-mesh, though a mesh can miss the band edges. The cell is clamped, as above its acoustic resonances, so the part that a piezoelectric strain adds is left out.", "The product n³r is largest for about the same light and field as r.", "The ratio of n³r to the clamped permittivity along the field is largest for about the same light and field as r."]}, "run_times": {"this_property": ["r²SCAN DFPT Raman tensors and χ⁽²⁾ with their ground state (4 atoms, 180 k-points, 968-point k-mesh for the density and further k-points of its own for the field's response): 50 s on 16 vCPUs (AMD EPYC).", "r²SCAN DFPT Γ-point phonons, permittivity and Born charges with their ground state (4 atoms, 245 k-points, 700-point k-mesh for the density and further k-points of its own for the field's response): 22 s on 4 vCPUs (Intel Xeon 6975P-C).", "Together these used 15 vCPU-minutes."]}}